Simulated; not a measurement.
{"formula": "C8H8OS2", "space_group": "P-1", "property": "spin–orbit splittings at the band edges", "method": {"name": "r²SCAN with spin–orbit coupling", "program": "dft", "known_error": "In our tests on 11 semiconductors with no atom heavier than tellurium, r²SCAN's split-off energies were typically 5% under the measured ones (in Carrier and Wei, arXiv:cond-mat/0403409), while its gaps are usually too narrow, and its spin splittings have had only one test against measurement (Sakano et al., arXiv:1205.3005)."}, "notes": ["The bands, and so the gap, were made self-consistent with spin–orbit coupling, with no atom moved.", "The crystal has an inversion, which with time reversal keeps every level twofold, so no band's spins are split.", "Coordinates of k are in the reciprocal axes of the conventional cell.", "The remaining notes are on the crystal's structure and ground state.", "In a crystal of molecules, the gap in r²SCAN+rVV10 was typically 35 to 45% narrower than by G₀W₀ in our tests."], "structure": {"cell": {"a": 6.689, "b": 8.034, "c": 8.1, "alpha": 82.22, "beta": 85.82, "gamma": 62.79}, "sites": [["C", "2i", 0.0884, 0.3084, 0.3682], ["C", "2i", 0.1311, 0.1998, 0.085], ["C", "2i", 0.1637, 0.3311, 0.188], ["C", "2i", 0.1925, 0.1055, 0.4415], ["C", "2i", 0.2171, 0.0458, 0.6125], ["C", "2i", 0.2524, 0.9986, 0.1617], ["C", "2i", 0.2729, 0.9631, 0.3383], ["C", "2i", 0.3426, 0.846, 0.0754], ["H", "2i", 0.0488, 0.7601, 0.9199], ["H", "2i", 0.0696, 0.4771, 0.1335], ["H", "2i", 0.0954, 0.6318, 0.6256], ["H", "2i", 0.1362, 0.3875, 0.4431], ["H", "2i", 0.1554, 0.1523, 0.7009], ["H", "2i", 0.1906, 0.2124, 0.9569], ["H", "2i", 0.3409, 0.299, 0.1864], ["H", "2i", 0.3383, 0.8534, 0.9405], ["O", "2i", 0.3069, 0.8734, 0.6677], ["S", "2i", 0.4049, 0.7287, 0.4229], ["S", "2i", 0.4693, 0.6272, 0.1849]], "relaxed_in": "r²SCAN+rVV10", "starting_structure": "a measured one from the Crystallography Open Database"}, "values": {"r²SCAN_gap_without_the_coupling_eV": 2.15, "r²SCAN_gap_with_the_coupling_eV": 2.15, "valence_top_at": "zone-boundary point k = (0, 0.5, 0.5)", "conduction_bottom_at": "near k = (0.33, 0.08, 0.42)", "valence_spin_splitting_meV": 0, "valence_spin_splitting_coefficient_α_eV_Å": 0, "conduction_spin_splitting_meV": 0, "conduction_spin_splitting_coefficient_α_eV_Å": 0}, "ground_state": {"method": "r²SCAN+rVV10", "program": "dft", "energy_above_hull_meV_per_atom": 167, "magnetic_order": "none"}, "notes_on_the_results": {"notes": ["Without the coupling, neither edge is a threefold level that lies clear of the other bands, so no split-off energy is given."]}, "run_times": {"this_property": ["r²SCAN single point, 2 runs (38 atoms): 5 s (36 k-points) and 11 s (120 k-points) on 16 vCPUs (AMD EPYC).", "r²SCAN single point with band energies, 3 runs (38 atoms, 36 k-points): from 5 s (bands at 22 k-points) to 11 s (bands at 106 k-points) on 16 vCPUs (AMD EPYC), summing to 23 s.", "r²SCAN+SOC single point with band energies (38 atoms, 36 k-points, with a search for the band edges over many further k-points): 15 s on 16 vCPUs (AMD EPYC).", "Together these used 14 vCPU-minutes."]}}